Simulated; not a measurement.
{"formula": "SrNi2GeN", "space_group": "Cmcm", "property": "Bader charges", "method": {"name": "r²SCAN, with Bader's analysis of the density", "program": "our DFT code", "known_error": "In our tests on over 100 crystals, our DFT code's and VASP's mean charges of an element differed by 0.01 e in the median, and by about 0.3 e at most, in perchlorates, where our DFT code's match a calculation with all the electrons."}, "notes": ["A Bader charge is not an oxidation state: in a salt it's usually smaller, and in an alloy it also counts how the atoms share the space.", "Our own script averages the atoms' charges, and gives any maximum of the density on a bond between two like atoms of a non-metal or metalloid to those atoms.", "Electrons between the atoms, as in an electride, count as an atom's unless the density has a maximum there.", "The remaining notes are on the crystal's structure and ground state.", "r²SCAN can give a metal moments that are too large, or that the real one lacks, and can choose the wrong order."], "caution": "The crystal's structure or ground state is in some doubt; see the notes after the results.", "structure": {"cell": {"a": 3.849, "b": 11.126, "c": 6.846}, "sites": [["Sr", "4c", 0, 0.4535, 0.25], ["Ni", "8f", 0, 0.1585, 0.0582], ["Ge", "4c", 0, 0.7299, 0.25], ["N", "4a", 0, 0, 0]], "relaxed_in": "r²SCAN", "starting_structure": "a calculated one from the Alexandria database"}, "values": {"mean_charges_e": {"Sr": 1.41, "Ni": 0.09, "Ge": -0.26, "N": -1.32}, "mean_basin_volumes_Å3": {"Sr": 15.8, "Ni": 13.3, "Ge": 18.1, "N": 12.9}}, "ground_state": {"method": "r²SCAN", "program": "our DFT code", "energy_above_hull_meV_per_atom": 101, "magnetic_order": "ferromagnetic", "kind_of_order_is_decided_in_this_method": false}, "notes_on_the_results": {"notes": ["The remaining notes are on the crystal's structure and ground state.", "The magnetic order is undecided, since the lowest states are too close to rank with confidence."]}, "run_times": {"this_property": ["Our DFT code, r²SCAN single point with Bader charges (10 atoms, 800 k-points, spin-polarised): 72 s on 16 vCPUs (Intel Xeon)."]}}